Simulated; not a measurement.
{"material": "amorphous Hf₅₁Zr₄₀Sr₉ oxide", "nominal_atomic_percent": {"Hf": 17.53, "O": 65.64, "Sr": 3.09, "Zr": 13.75}, "how_its_cells_were_made": "The learned potential PET-MAD-S 1.6 cooled 6 melts of about 101 atoms (starting temperature 4200 to 4500 K) at 92 to 99 K/ps, with its pressure corrected to DFT's, to 45% of their starting temperature, and then to 300 K in a few ps. VASP, in r²SCAN+rVV10 without spin, then relaxed each glass's atoms and volume at 0 K. Springs kept the hot anions from pairing. So fast a quench leaves more disorder than a real glass has, and the composition may really crystallise or unmix.", "cell": "Number 2 of 6. One cell's values scatter about the glass's.", "atoms_in_the_cell": {"Hf": 18, "O": 67, "Sr": 3, "Zr": 14}, "structure": {"method": "A learned potential's quench, last relaxed in r²SCAN+rVV10 by our DFT code.", "cubic_cell_side_angstrom": 11.077, "positions_angstrom": {"Hf": [[6.99, 1.38, 4.18], [10.34, 10.87, 4.92], [5.92, 9.43, 4.74], [0.47, 9.69, 9.04], [3.85, 0.1, 2.17], [0.22, 1.46, 8.06], [2.39, 9.73, 6.4], [2.68, 6.89, 8.84], [4.95, 1.32, 6.89], [0.27, 7.29, 5.77], [5.42, 9.26, 7.87], [1.66, 7.94, 0.45], [8.17, 0.4, 7.04], [3.63, 6.35, 5.91], [7.72, 5.47, 10.08], [8.42, 8.29, 7.38], [4.33, 3.6, 4.36], [1.28, 5.22, 2.98]], "O": [[3.34, 6.98, 10.84], [10.57, 8.71, 4.48], [9.66, 7.43, 2.01], [8.3, 9.52, 1.01], [5.9, 2.65, 5.27], [6.39, 1.7, 10.99], [2.23, 8.03, 5.11], [7.93, 5.43, 3.61], [5.31, 5.26, 5.27], [7.14, 8.07, 3.79], [5.66, 5.9, 10.17], [7.34, 10.0, 8.2], [6.73, 3.92, 9.13], [3.58, 1.72, 5.33], [9.55, 10.71, 3.04], [11.07, 9.07, 0.07], [2.47, 4.84, 9.42], [0.91, 8.59, 7.32], [3.05, 4.33, 5.74], [4.15, 5.66, 7.84], [9.28, 1.8, 8.15], [4.77, 7.68, 4.74], [7.93, 7.17, 9.04], [7.38, 7.04, 0.56], [10.4, 4.4, 2.7], [6.75, 1.62, 7.9], [2.03, 0.83, 2.6], [2.87, 9.25, 1.45], [6.4, 0.14, 5.78], [4.67, 0.04, 8.6], [10.87, 1.69, 4.2], [7.5, 1.99, 2.34], [8.8, 1.01, 11.04], [4.16, 9.87, 3.68], [3.63, 8.09, 7.43], [9.66, 8.97, 8.97], [0.65, 3.27, 8.94], [4.81, 1.86, 2.65], [4.37, 10.23, 6.33], [5.31, 10.42, 0.8], [0.25, 0.45, 9.8], [0.97, 4.78, 0.8], [3.09, 0.71, 0.27], [1.51, 7.14, 2.26], [9.6, 6.92, 6.59], [8.57, 9.76, 5.71], [2.33, 9.1, 9.77], [10.32, 11.02, 7.0], [9.25, 3.99, 9.77], [9.64, 6.11, 10.93], [0.38, 5.62, 4.7], [1.68, 6.04, 7.1], [5.36, 4.48, 2.79], [3.92, 2.82, 7.98], [6.75, 10.65, 3.23], [1.03, 2.56, 6.47], [8.62, 1.43, 5.27], [1.77, 11.02, 7.83], [4.91, 7.26, 2.19], [5.16, 8.75, 9.78], [2.32, 3.46, 3.28], [1.33, 10.79, 5.06], [7.56, 4.39, 0.83], [4.48, 3.64, 0.08], [6.51, 8.22, 6.54], [0.83, 6.9, 9.78], [3.11, 5.95, 3.82]], "Sr": [[10.9, 0.3, 1.13], [2.42, 2.87, 0.79], [9.71, 3.79, 4.96]], "Zr": [[8.0, 2.32, 9.63], [8.9, 8.83, 3.16], [2.18, 3.96, 7.49], [5.38, 7.45, 0.25], [8.98, 5.49, 1.93], [3.23, 7.99, 3.22], [7.29, 0.26, 1.11], [1.73, 1.72, 4.42], [9.12, 8.15, 10.84], [4.74, 4.28, 9.28], [6.05, 6.24, 3.7], [3.9, 10.43, 10.28], [0.18, 4.94, 10.12], [5.99, 3.17, 1.34]]}}, "density": {"method": "The volume that VASP's r²SCAN+rVV10 gave after the learned potential's quench.", "known_error": "It was 4% from the measured density (root mean square) in 45 oxide glasses and dense films.", "g_per_cm3": 7.12}, "thermal_conductivity": {"method": "Calculated by the harmonic theory of Allen and Feldman, in r²SCAN+rVV10 without spin, by our plane-wave PAW DFT code. That relaxed the cell's atoms again at its volume, to 0.003 eV/Å, and found its force constants by perturbation theory, at 500 eV and Γ. They were interpolated to 4×4×4 wavevectors, with the long-ranged forces of the Born charges. A mode's diffusivity sums its couplings to the others by the heat flux, and we gave that sum's delta function a Gaussian's standard deviation of 1.1 meV, which is four spacings of the lower half of the modes. The modes have Bose–Einstein statistics, and the structure is frozen at every temperature. Anharmonicity, the long free paths of sound waves, any electrons' heat and a film's interfaces are left out.", "known_error": "It usually reads low, and it failed its check on films. For about 55 bulk oxide glasses at room temperature, it gave a median 0.8 of the measured value, and 0.65 to 1.1 for eight in ten. About a quarter of those were measured as diffusivities, which we multiplied by our own heat capacities. For 19 oxide and nitride films the median was 0.8 too, but that range was 0.5 to 1.6, and it predicted the changes between one laboratory's films no better than assuming none. In–Zn and In–Ga–Zn oxides read 0.45 to 0.75, and no oxide of Hf or Zr could be checked. Other temperatures are nearly unchecked, and the cold values can be much lower still, as Si₃N₄'s was at 100 K.", "cautions": ["Some of these results are doubtful; see the notes after them."], "at_300_k_w_per_m_k": 0.818, "along_x_y_and_z_at_300_k_w_per_m_k": [0.828, 0.816, 0.81], "by_temperature_w_per_m_k": {"100 K": 0.408, "150 K": 0.563, "200 K": 0.677, "250 K": 0.759, "300 K": 0.818, "400 K": 0.891, "500 K": 0.931, "600 K": 0.955}, "notes_on_the_results": {"cautions": ["In this cell, some interpolated modes away from Γ are imaginary, and are left out."]}}, "dielectric_response": {"method": "Perturbation theory in r²SCAN+rVV10 by our DFT code, on a shifted 2×2×2 mesh, with the ions' part from the harmonic modes at Γ. One soft mode can dominate that part in a cell.", "known_error": "These weren't themselves checked against measurements. In 356 oxide cells both constants were a median 2% above those of a method in VASP, whose static constant erred by about 25% against measured oxides. That one was 1.6 to 1.8 times too high for five of nine films with much La or Zr, and only 0.4 to 0.6 of the four highest measured constants, those of Nb₂O₅, SrTa₂O₆, LaLuO₃ and a bismuth borate.", "electronic_dielectric_constant": 4.21, "static_dielectric_constant": 20.0, "mean_born_charges_e": {"Hf": 4.88, "O": -2.48, "Sr": 2.72, "Zr": 5.0}}, "run_times": ["r²SCAN+rVV10 relaxation, perturbation theory with a field and Allen–Feldman sums in our DFT code (102 atoms): 771 s on 16 vCPUs (AMD EPYC)."]}